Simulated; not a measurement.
{"formula": "Hf2ZrCo", "space_group": "Pnma", "property": "orbital make-up of the electronic states", "method": {"name": "r²SCAN, with Löwdin's projections of the states", "program": "our DFT code", "known_error": "In our tests on 61 crystals, our DFT code and VASP agreed within 0.05 eV on a centre and 1 point on a share nine times in ten, but another choice of orbitals often changes a share by 10 to 60% of itself, and typically moves a centre by 0.1 eV, or by 0.3 for an early metal's d and 0.7 for a metal's p."}, "notes": ["Our DFT code projects the states on free atoms' orbitals, made orthogonal by Löwdin's method, and our own script averages over energy, so counts and shares are approximate.", "A shell's centre is the mean energy of the middle 80% of its filled states, over all its element's atoms, and its marks are the means around their 10% and 90% points. Its count includes its share of the bonds, so a formally empty shell has one too.", "Energies are from the Fermi level, and states are counted down to −12 eV, or −17 for Hf 5d and Zr 4d. A shell may have gaps between its marks, so its centre is a mean and needn't be a level. Weight in a distant band can pull a mark far out, and the centre too.", "Densities of states are of both spins, and are converged to about 5%, except beside narrow peaks and in dips. Those at the Fermi level are averaged over about 0.1 eV, so beside a steep edge they take in its tail.", "The rest of the states lies in shells that aren't named, such as most elements' outer s, or in no orbital, as between the atoms. Most metals' empty p shells aren't projected on, so their neighbours' counts and shares take in part of that weight.", "These states are calculated without spin–orbit coupling, which would split Hf 5d.", "The remaining notes are on the crystal's structure and ground state.", "r²SCAN puts the magnetic metals Cr, Fe and Co too low in energy beside many of their compounds, so one that has been made can seem unstable, most of all where that element is among its competing phases."], "values": {"filled_shells": {"Hf 5d": {"electrons_per_atom": 3.0, "centre_eV": -1.85, "lower_mark_eV": -3.5, "upper_mark_eV": -0.3}, "Zr 4d": {"electrons_per_atom": 3.1, "centre_eV": -1.75, "lower_mark_eV": -3.6, "upper_mark_eV": -0.3}, "Co 3d": {"electrons_per_atom": 7.9, "centre_eV": -2.14, "lower_mark_eV": -3.1, "upper_mark_eV": -1.0}}, "states_at_the_fermi_level_per_eV_per_atom": 1.24, "mean_states_per_eV_per_atom_in_ranges_from_the_fermi_level": {"−1.5 to 0 eV": 1.02, "−0.3 to 0 eV": 1.01, "0 to 0.3 eV": 0.88, "0 to 1.5 eV": 1.0}, "shares_at_the_fermi_level_percent": {"Hf 5d": 46, "Zr 4d": 23, "Co 3d": 14, "the rest": 17}, "states_at_the_fermi_level_per_eV_per_atom_of_its_element": {"Hf 5d": 1.15, "Zr 4d": 1.16, "Co 3d": 0.68}}, "structure": {"cell": {"a": 6.128, "b": 8.957, "c": 5.716}, "sites": [["Hf", "8d", 0.183, 0.0624, 0.1673], ["Zr", "4c", 0.0326, 0.25, 0.6529], ["Co", "4c", 0.3853, 0.25, 0.4227]], "relaxed_in": "r²SCAN", "starting_structure": "a calculated one from the Alexandria database"}, "ground_state": {"method": "r²SCAN", "program": "our DFT code", "energy_above_hull_meV_per_atom": 78, "magnetic_order": "none"}, "notes_on_the_results": {"notes": ["Within 1.5 eV of the Fermi level the density of states, per eV and atom and averaged over about 0.1 eV, is highest (1.31) at +1.20 eV. Within 1.5 eV of the Fermi level it is lowest (0.60) at +0.30 eV.", "The remaining notes are on the crystal's structure and ground state.", "Another structure of this formula, one from Alexandria in space group Cmcm, lies 7 meV per atom below the crystal."]}, "run_times": {"this_property": ["Our DFT code, r²SCAN single point with density of states (16 atoms, 144 k-points, 1,056-point k-mesh for the density of states): 2.0 min on 16 vCPUs (Intel Xeon)."]}}